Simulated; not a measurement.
{"formula": "Ag12GaSn3", "space_group": "P4/mmm", "property": "relaxed structure and formation energy", "method": {"name": "r²SCAN", "program": "dft", "known_error": "On alloys and other crystals with few anions or none in our tests, it missed measured formation enthalpies by 0.05 eV per atom and volumes by 1.5% on average. Its competing phases and elements may have used any of our builds. Put on one zero, their energies agreed within 0.13 meV per atom in nine of ten, but about one magnetic run in fifty ended in another state."}, "notes": ["A learned potential took the relaxation's first steps, and DFT finished it. No distortion of lower symmetry was looked for, except any that an order of spins or orbitals brings, so the crystal may be unstable against one.", "The values with spin–orbit coupling rest on a further run, with no atom moved. All the others leave it out.", "The hull is built from a list of measured and predicted phases of these elements, in the same method. Most of those were relaxed by a learned potential and then loosely by DFT, which in a few left the potential's cell as it was.", "In our tests the cohesive energies of 22 transition metals missed by 0.4 eV per atom on average, and a compound carries its elements' errors in proportion.", "The states at the Fermi level are averaged over about 0.1 eV.", "A label such as Ag1 counts that element's sites, in the structure's order.", "The formation energy is relative to fcc Ag, α-Ga and grey Sn.", "Our list of phases has no other structure of this formula, so none was compared.", "r²SCAN puts grey tin, the reference for Sn, about 0.1 eV per atom too far below white tin, the metal (against the real difference in Mehl et al., arXiv:2010.07168). So a metal's formation energy can be about 0.1 eV too high for each Sn atom, as our fit to measured intermetallics also finds, with a wide scatter. That changes its energy above the hull only where elemental Sn is a competing phase."], "values": {"formation_energy_eV_per_atom": 0.041, "energy_above_hull_meV_per_atom": 45, "cohesive_energy_eV_per_atom": 2.9, "band_gap_eV": 0.0, "states_at_fermi_level_per_eV_per_atom": 0.29, "unenhanced_sommerfeld_coefficient_mJ_per_K2_per_mol_of_atoms": 0.67, "density_g_per_cm3": 9.72, "volume_Å3_per_atom": 18.38, "magnetic_order": "none", "formation_energy_with_spin_orbit_eV_per_atom": 0.043, "band_gap_with_spin_orbit_eV": 0.0, "states_at_fermi_level_with_spin_orbit_per_eV_per_atom": 0.29, "dimensions_of_bonding": 3, "is_polar": false, "nearest_neighbours_Å": {"Ag–Ag": 2.86, "Ag–Ga": 2.86, "Ag–Sn": 2.97}, "neighbours": {"Ag1": "8 Ag at 2.86 Å and 4 Ga at 2.97 Å [cuboctahedron]", "Ag2, Ag3 and Ag5": "4 Sn at 2.97 to 2.99 Å and 8 Ag at 2.97 to 2.99 Å [cuboctahedron]", "Ag4": "8 Ag (2 at 2.86, 4 at 2.97 and 2 at 2.99 Å), 2 Ga at 2.86 Å and 2 Sn at 2.99 Å [cuboctahedron]", "Ga": "12 Ag (8 at 2.86 and 4 at 2.97 Å) [cuboctahedron]", "Sn1 and Sn2": "12 Ag at 2.97 to 2.99 Å [cuboctahedron]"}, "lowest_mixture_of_other_formulas": [{"formula": "Ag", "share_of_atoms": 0.531}, {"formula": "Ag7Ga2", "space_group": "P-62m", "share_of_atoms": 0.281, "formation_energy_eV_per_atom": -0.014, "structure_is_by_analogy": true}, {"formula": "Sn", "share_of_atoms": 0.188}], "energy_above_that_mixture_meV_per_atom": 45}, "structure": {"cell": {"a": 4.201, "c": 16.658}, "sites": [["Ag", "1a", 0, 0, 0], ["Ag", "1b", 0, 0, 0.5], ["Ag", "2g", 0, 0, 0.2444], ["Ag", "4i", 0, 0.5, 0.1169], ["Ag", "4i", 0, 0.5, 0.3722], ["Ga", "1c", 0.5, 0.5, 0], ["Sn", "1d", 0.5, 0.5, 0.5], ["Sn", "2h", 0.5, 0.5, 0.2449]], "relaxed_in": "r²SCAN", "before_relaxation": {"source": "a calculated one from the Alexandria database", "space_group": "P4/mmm", "cell": {"a": 4.324, "c": 16.212}, "sites": [["Ag", "1a", 0, 0, 0], ["Ag", "1b", 0, 0, 0.5], ["Ag", "2g", 0, 0, 0.2438], ["Ag", "4i", 0, 0.5, 0.1169], ["Ag", "4i", 0, 0.5, 0.3721], ["Ga", "1c", 0.5, 0.5, 0], ["Sn", "1d", 0.5, 0.5, 0.5], ["Sn", "2h", 0.5, 0.5, 0.245]]}}, "notes_on_the_results": {"notes": ["The relaxed crystal is itself among the listed phases, one from Alexandria.", "No lower state came from starting with parallel spins."]}, "run_times": {"relaxation_and_ground_state": ["The learned potential PET-MAD, first guess at the structure, which DFT may not use (16 atoms): 13 s on 4 vCPUs (AMD EPYC).", "r²SCAN single point, 4 runs (16 atoms): from 26 s (32 k-points, spin-polarised) to 51 s (144 k-points, spin-polarised, light settings) on 4 vCPUs (Intel Xeon), summing to 2.5 min.", "r²SCAN single point (16 atoms, 726 k-points): 27 s on 16 vCPUs (Intel Xeon).", "r²SCAN relaxation, 2 runs (16 atoms): 13 s (243 k-points, 7 steps) and 72 s (726 k-points, 6 steps) on 16 vCPUs.", "r²SCAN single point with band energies (16 atoms, 196 k-points, bands at 102 k-points): 18 s on 16 vCPUs (AMD EPYC).", "r²SCAN single point with density of states (16 atoms, 98 k-points, 784-point k-mesh for the density of states): 11 s on 16 vCPUs (AMD EPYC).", "r²SCAN+SOC single point with density of states (16 atoms, 98 k-points, 784-point k-mesh for the density of states): 69 s on 16 vCPUs (Intel Xeon).", "Together these used 67 vCPU-minutes."]}}